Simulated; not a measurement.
{"formula": "AgC4PN4F2", "space_group": "Pbcm", "property": "electric field gradients and quadrupole couplings", "method": {"name": "r²SCAN", "program": "dft", "known_error": "In our tests on 74 crystals, 83 quadrupole couplings of various elements lay typically 10% from the measured ones, and within 25% four times in five, though small ones can be far off."}, "notes": ["The gradients are for atoms at rest. Vzz is the tensor's principal value of largest size. A coupling is the size of eQVzz/h, for the isotope's tabulated quadrupole moment Q (Stone, IAEA, INDC(NDS)-0833, 2021). A site's number counts its element's sites in the structure's order.", "The remaining notes are on the crystal's structure and ground state.", "r²SCAN puts Cu's and Ag's filled d levels too high, so such a compound's gap is typically 0.6 to 1.1 eV too narrow, and can close."], "structure": {"cell": {"a": 5.868, "b": 18.685, "c": 7.889}, "sites": [["Ag", "4d", 0.1156, 0.1462, 0.25], ["C", "4d", 0.3267, 0.9782, 0.25], ["C", "4d", 0.4271, 0.2962, 0.25], ["C", "8e", 0.2452, 0.6396, 0.5862], ["P", "4d", 0.4532, 0.8876, 0.25], ["N", "4d", 0.2466, 0.0344, 0.25], ["N", "4d", 0.351, 0.2393, 0.25], ["N", "8e", 0.1197, 0.6546, 0.0205], ["F", "8e", 0.3717, 0.0891, 0.6042]], "relaxed_in": "r²SCAN", "starting_structure": "a calculated one from the Materials Cloud three-dimensional crystals database, as copied in the data set Massive Atomic Diversity"}, "values": {"sites": {"Ag": {"Vzz_1e21_V_per_m2": -3.62, "asymmetry": 0.28}, "C1": {"Vzz_1e21_V_per_m2": -4.19, "asymmetry": 0.01}, "C2": {"Vzz_1e21_V_per_m2": -4.27, "asymmetry": 0.02}, "C3": {"Vzz_1e21_V_per_m2": -4.18, "asymmetry": 0.01}, "P": {"Vzz_1e21_V_per_m2": -1.49, "asymmetry": 0.65}, "N1": {"Vzz_1e21_V_per_m2": -7.15, "asymmetry": 0.03, "Vzz_axis": "towards a neighbouring C", "isotope": "14N", "quadrupole_coupling_size_MHz": 3.53, "highest_NQR_line_MHz": 2.68}, "N2": {"Vzz_1e21_V_per_m2": -7.2, "asymmetry": 0.03, "Vzz_axis": "towards a neighbouring C", "isotope": "14N", "quadrupole_coupling_size_MHz": 3.56, "highest_NQR_line_MHz": 2.69}, "N3": {"Vzz_1e21_V_per_m2": -7.56, "asymmetry": 0.04, "Vzz_axis": "towards a neighbouring C", "isotope": "14N", "quadrupole_coupling_size_MHz": 3.73, "highest_NQR_line_MHz": 2.84}, "F": {"Vzz_1e21_V_per_m2": 17.9, "asymmetry": 0.12}}}, "ground_state": {"method": "r²SCAN", "program": "dft", "energy_above_hull_meV_per_atom": 572, "magnetic_order": "none"}, "notes_on_the_results": {"notes": ["By Löwdin's projections, N1's p orbital along the axis of Vzz holds 1.50 electrons, and the two across it 1.12 each on average; N2's p orbital along the axis of Vzz holds 1.49 electrons, and the two across it 1.13 each on average; N3's p orbital along the axis of Vzz holds 1.50 electrons, and the two across it 1.12 each on average. These counts move charge from anions to cations, so they compare only between sites with like neighbours, and to about 0.03 electron. In our tests such counts followed large changes of a gradient, but not always those of about 10%."]}, "run_times": {"this_property": ["r²SCAN single point with electric field gradients (48 atoms, 48 k-points): 35 s on 16 vCPUs (Intel Xeon).", "r²SCAN single point (48 atoms, 48 k-points): 37 s on 16 vCPUs (Intel Xeon).", "Together these used 19 vCPU-minutes."]}}